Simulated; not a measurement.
{"title": "Br* + H* → HBr(g), at neighbouring atoms of two dimers in one row (Si–Br and Si–H) on Si(001)-2×1", "sort": "recombinative desorption", "process": "epitaxy on Si from the vapour, or its doping, pretreatment or contamination", "equation": "Br* + H* → HBr(g)", "surface": "Si(001)-2×1: rows of dimers, eight to a cell. It is clean but for the reacting site. The site is neighbouring atoms of two dimers in one row (Si and Si), of which the first bears Br and the second H. In the equation, * marks a group on the surface.", "series": [{"series": "recombinative desorption, as the reaction changes (crystal: Si; face: (001)-2×1; cover of the other sites: none; site: neighbouring atoms of two dimers in one row)", "what_changes": "the reaction", "here": "Br* + H* → HBr(g), at neighbouring atoms of two dimers in one row (Si–Br and Si–H)"}, {"series": "recombinative desorption, as the site changes (reaction: Br* + H* → HBr(g); crystal: Si; face: (001)-2×1; cover of the other sites: none)", "what_changes": "the site", "here": "at neighbouring atoms of two dimers in one row (Si–Br and Si–H)"}, {"series": "recombinative desorption, as the crystal changes (reaction: Br* + H* → HBr(g); face: (001)-2×1; cover of the other sites: none; site: neighbouring atoms of two dimers in one row)", "what_changes": "the crystal", "here": "Si, at neighbouring atoms of two dimers in one row (Si–Br and Si–H)"}, {"series": "recombinative desorption, as the cover of the other sites changes (reaction: Br* + H* → HBr(g); crystal: Si; face: (001)-2×1; at neighbouring atoms of two dimers in one row (Si–Br and Si–H))", "what_changes": "the cover of the other sites", "here": "none"}, {"series": "recombinative desorption, as the site's atoms change (reaction: Br* + H* → HBr(g); crystal: Si; face: (001)-2×1; cover of the other sites: none; site: neighbouring atoms of two dimers in one row)", "what_changes": "the site's atoms", "here": "at neighbouring atoms of two dimers in one row (Si–Br and Si–H)"}], "method": {"slab": "The slab has 7 atomic layers, and was built at the bulk's r²SCAN+rVV10 lattice constants. Its lowest two layers are held, as is the underside's ending of H. The top's reconstruction and cover were chosen, and weren't tested against others. For this record DFT relaxed all but the 64 held atoms of the slab's 146 (Si₁₁₂H₃₃Br), in a periodic cell of 15.37 by 15.37 Å at 90° (2.36 nm²) that is 25 Å high.", "dft": "Plane-wave PAW DFT in our DFT code, with a cutoff of 510 eV (around which the plane waves fade out), the single k-point (0.25, 0.25), Gaussian smearing of 0.02 eV and a dipole correction. Each gas is one molecule in a box, at the same cutoff. Structures were converged on r²SCAN+rVV10's own forces, to 0.03 eV/Å unless a doubt says otherwise, by our optimiser, in which a learned potential only chooses the next point. Each energy is then a single point with a search for lower electronic states, magnetic ones included. The values in HSE06-D3(BJ), rev-vdW-DF2 and RPBE are such single points on r²SCAN+rVV10's structures, and not those methods' own minima or saddles. RPBE has no dispersion term, so can put a state that dispersion binds, as it does a large adsorbed molecule, far too high.", "search": "Paths were searched with the potential PET-MAD (PET-MAD-S 1.6, learned from r²SCAN without spin), with D3(BJ) added. From 1 choice of reacting atoms it relaxed 80 poses with the bonds half made, tried to climb from 1 of them to saddles, and drove the bonds from 10 other starts, and found 10 paths, repeats included. One of the lowest paths was then tried in DFT. A lower path, or another reaction altogether, may exist.", "zero_point_terms": "They are harmonic, from the vibrations of 9 atoms at and around the reacting bonds, with all the others held. Each is for r²SCAN+rVV10's own states, and needn't suit a method whose value is between others."}, "known_errors": ["This sort of step missed our check against measurements. Against 6 measured barriers to the desorption of H₂ from Si, Ge and diamond, and of HCl and HBr from Ge, with zero-point terms added and the lowest of our mechanisms for each, r²SCAN+rVV10 was off by 0.33 eV on average (15% of their mean size), and too high in 4. On the same structures the error was 0.34 eV (15%) in HSE06-D3(BJ), 0.43 eV (19%) in rev-vdW-DF2, 0.49 eV (21%) in RPBE. Of 8 differences over 0.3 eV between those cases, r²SCAN+rVV10 had the right sign in 8, and was off by 0.63 eV (39%) on average. Most of the references rest on desorption peaks with an assumed prefactor, and are uncertain by about 15%. The largest misses, on diamond, are each for one mechanism. ", "In 94 random steps of this kind, a second search with two to four times the tries found a path more than 0.1 eV lower, or one with no barrier, in 6, where barriers averaged 1.0 eV. Six slower ones hadn't ended, and neither search can find a mechanism that wasn't among its routes.", "On our structures, mostly of non-metals, VASP's single points repeated 133 of r²SCAN+rVV10's barriers to 0.008 eV on average (1% of their mean size), and 159 reaction energies to 0.012 eV (1%). A finer k-mesh moved such values by under 0.01 eV on average (under 1%), and by 0.17 eV at most.", "Energies are electronic ones, extrapolated to no smearing, with no zero-point, thermal or entropy terms and no spin–orbit coupling. They hold for this slab and coverage, and the slab's size wasn't varied for this case."], "reacting_bonds": {"site_and_mechanism": "the two groups join and leave", "bonds_to_form": ["Br146–H145"], "bonds_to_break": ["Si15–H145"], "bonds_free_to_break_or_stay": ["Si11–Br146"]}, "outcome": "No saddle was found. The atoms were dragged into the product's bonding, and fell out of it when they were let go. So as far as it was followed, the step needs only the rise to the products apart. The rest of the way to the gas wasn't calculated.", "values": [{"quantity": "rise with no saddle", "definition": "The energy of the products apart less that of the surface before the step. r²SCAN+rVV10 found no saddle on the way. The other methods didn't test for one.", "eV": {"r²SCAN+rVV10": 2.86, "HSE06-D3(BJ)": 2.78, "rev-vdW-DF2": 2.41, "RPBE": 2.07}, "agreement": "The slab's 3 methods with dispersion span 0.45 eV, or 16% of r²SCAN+rVV10's value.", "zero_point_term_to_add_eV": {"r²SCAN+rVV10": -0.09}}, {"quantity": "reaction energy", "definition": "The energy of the products apart less that of the surface before the step. It's negative where the step releases energy. The surface after is the lowest of 3 relaxed forms.", "eV": {"r²SCAN+rVV10": 2.86, "HSE06-D3(BJ)": 2.78, "rev-vdW-DF2": 2.41, "RPBE": 2.07}, "agreement": "The slab's 3 methods with dispersion agree on the sign, and span 0.45 eV, or 16% of r²SCAN+rVV10's value. RPBE, without dispersion, has the same sign as r²SCAN+rVV10.", "zero_point_term_to_add_eV": {"r²SCAN+rVV10": -0.09}}], "notes": ["The path was built on another form of the surface, to which the potential relaxed it. In DFT that lies 0.19 eV below the prepared one, whose place it takes as the reference.", "HSE06-D3(BJ)'s values are less sure, since the program warned of the surface before the step and the surface after the step (dispersion reference change)."], "states": {"about": "All of these are r²SCAN+rVV10's, unless a key names another method. An atom's number is its place in the cell, and a bonded neighbour is any atom within about 1.3 times the sum of the covalent radii, which at a saddle can be a mere contact. Energies count from the surface before the step, with any arriving gas far away. Stiff vibrations are the harmonic ones above 1300 cm⁻¹, of the atoms around the reacting bonds alone. Bader's charges are left out where their basins were doubtful, and on a slab with covalent bonds between like atoms, where their signs can mislead. Löwdin's are on another scale, and are too positive by the electrons that their orbitals miss, as their mean shows. Atoms' moments are Hirshfeld's. A slab's gap and edges are those of the whole thin slab at its k-points, surface states and underside included, so they aren't the material's own. Those points omit Γ, so they can overstate even the slab's gap, and serve only to compare states. Where a molecule has no bound empty level, its LUMO is a state of its box. The dipole is the whole cell's, and is positive where its positive end is on top.", "in_order": [{"state": "the surface before the step", "is": "a minimum", "energy_eV": 0.0, "lengths_Å": {"Br146–H145": 3.92, "Si15–H145": 1.49, "Si11–Br146": 2.25}, "stiff_vibrations_per_cm": [2172], "bonded_neighbours_Å": {"Si11": "Br146 2.25, Si23 2.35, Si27 2.35, Si12 2.39", "Si15": "H145 1.49, Si27 2.35, Si31 2.36, Si16 2.40", "H145": "Si15 1.49", "Br146": "Si11 2.25"}, "loewdin_charges_e": {"Si11": 0.31, "Si15": 0.17, "H145": -0.03, "Br146": -0.19, "mean of all atoms": 0.04}, "moments_muB": {"cell": 0.0, "Si16": -0.56, "Si12": 0.55}, "gap_eV": {"r²SCAN+rVV10": 0.6, "HSE06-D3(BJ)": 0.96}, "band_edges_from_the_vacuum_eV": {"r²SCAN+rVV10": {"highest_filled": -5.33, "lowest_empty": -4.73}, "HSE06-D3(BJ)": {"highest_filled": -5.49, "lowest_empty": -4.53}}, "dipole_e_Å": -0.34}, {"state": "the path's start", "is": "a minimum", "energy_eV": 0.0, "lengths_Å": {"Br146–H145": 3.92, "Si15–H145": 1.49, "Si11–Br146": 2.25}}, {"state": "the path's end", "is": "no minimum, but the point to which the atoms were dragged", "energy_eV": 1.89, "lengths_Å": {"Br146–H145": 1.86, "Si15–H145": 2.01, "Si11–Br146": 2.34}}, {"state": "the surface after the step", "is": "a minimum", "bonded_neighbours_Å": {"Si11": "Si27 2.33, Si23 2.33, Si12 2.34", "Si15": "Si16 2.34, Si31 2.39, Si27 2.39"}, "loewdin_charges_e": {"Si11": 0.24, "Si15": -0.12, "mean of all atoms": 0.04}, "gap_eV": {"r²SCAN+rVV10": 0.58, "HSE06-D3(BJ)": 0.96}, "band_edges_from_the_vacuum_eV": {"r²SCAN+rVV10": {"highest_filled": -5.35, "lowest_empty": -4.76}, "HSE06-D3(BJ)": {"highest_filled": -5.51, "lowest_empty": -4.55}}, "dipole_e_Å": -0.33}, {"state": "the leaving gas", "is": "a molecule of HBr", "lengths_Å": {"Br146–H145": 1.42}, "stiff_vibrations_per_cm": [2637], "bonded_neighbours_Å": {"H145": "Br146 1.42", "Br146": "H145 1.42"}, "loewdin_charges_e": {"H145": 0.22, "Br146": -0.14, "mean of all atoms": 0.04}, "homo_lumo_gap_eV": {"r²SCAN+rVV10": 6.8, "HSE06-D3(BJ)": 7.32}}]}, "structures": {"about": "Positions in Å of the reacting groups and the atoms that hold them, with the vacuum along +z. The slab is periodic in its plane, so two bonded atoms may be printed a cell apart. The minima and saddles are r²SCAN+rVV10's.", "the path's start": "Si11 8.43 7.69 14.95; Si12 10.82 7.66 14.91; Si15 8.36 11.54 14.99; Si16 10.76 11.53 14.94; Si23 7.78 5.78 13.74; Si27 7.78 9.62 13.76; Si31 7.80 13.51 13.81; H145 7.85 11.52 16.39; Br146 7.56 7.67 17.02", "the surface after the step": "Si11 8.68 7.69 14.54; Si12 10.90 7.69 15.26; Si15 8.32 11.53 15.26; Si16 10.54 11.53 14.53; Si23 7.79 5.66 13.80; Si27 7.79 9.72 13.80; Si31 7.79 13.35 13.80"}, "run_times": ["relaxations with the learned potential PET-MAD and D3(BJ) (146 atoms): 106 s on 8 vCPUs (AMD EPYC).", "r²SCAN+rVV10 relaxation in our DFT code, with the learned potential PET-MAD choosing the steps, 9 runs (144 to 146 atoms): 79 to 486 s each on 16 vCPUs (AMD EPYC).", "r²SCAN+rVV10 single point in our DFT code, with a search for lower electronic states, 11 runs (144 to 146 atoms): 260 to 531 s each on 16 vCPUs (AMD EPYC, Intel Xeon).", "search for the step's paths with the learned potential PET-MAD and D3(BJ) (146 atoms): 793 s on 16 vCPUs (AMD EPYC).", "r²SCAN+rVV10 search for saddles and their ends in our DFT code, with the learned potential PET-MAD choosing the steps (146 atoms): 2,782 s on 16 vCPUs (AMD EPYC).", "r²SCAN+rVV10 relaxation of a molecule in our DFT code, with the learned potential PET-MAD choosing the steps (2 atoms): 16 s on 8 vCPUs (Intel Xeon).", "r²SCAN+rVV10 single point of a molecule in our DFT code, with a search for lower electronic states (2 atoms): 19 s on 8 vCPUs (AMD EPYC).", "rev-vdW-DF2 single point of a molecule in our DFT code, with a search for lower electronic states (2 atoms): 27 s on 8 vCPUs (Intel Xeon).", "RPBE single point of a molecule in our DFT code, with a search for lower electronic states (2 atoms): 17 s on 8 vCPUs (Intel Xeon).", "HSE06-D3(BJ) single point of a molecule in our DFT code, with a search for lower electronic states (2 atoms): 30 s on 8 vCPUs (Intel Xeon).", "rev-vdW-DF2 single point in our DFT code, with a search for lower electronic states, 2 runs (144 to 146 atoms): 63 to 161 s each on 16 vCPUs (AMD EPYC).", "RPBE single point in our DFT code, with a search for lower electronic states, 2 runs (144 to 146 atoms): 49 to 154 s each on 16 vCPUs (AMD EPYC).", "HSE06-D3(BJ) single point in our DFT code, with a search for lower electronic states, 2 runs (144 to 146 atoms): 24 to 28 s each on one H200.", "r²SCAN+rVV10 force constants by finite differences in our DFT code, 2 runs (144 to 146 atoms): 583 to 2,291 s each on 16 vCPUs (AMD EPYC).", "r²SCAN+rVV10 force constants by finite differences in our DFT code (2 atoms): 75 s on 8 vCPUs (Intel Xeon)."]}